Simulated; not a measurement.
{"formula": "Ca2C2I", "space_group": "P-1", "property": "relaxed structure and formation energy", "method": {"name": "r²SCAN", "program": "dft", "known_error": "On compounds other than oxides and halides in our tests, it missed measured formation enthalpies by 0.06 eV per atom and volumes by 1.6% on average. Its competing phases and elements may have used any of our builds. Put on one zero, their energies agreed within 0.13 meV per atom in nine of ten, but about one magnetic run in fifty ended in another state."}, "notes": ["The values with spin–orbit coupling rest on a further run, with no atom moved. All the others leave it out.", "The hull is built from a list of measured and predicted phases of these elements, in the same method. Most of those were relaxed by a learned potential and then loosely by DFT, which in a few left the potential's cell as it was.", "The states at the Fermi level are averaged over about 0.1 eV.", "A label such as Ca1 counts that element's sites, in the structure's order.", "Our list of phases has no other structure of this formula, so none was compared."], "values": {"formation_energy_eV_per_atom": -0.709, "energy_above_hull_meV_per_atom": 37, "cohesive_energy_eV_per_atom": 4.84, "band_gap_eV": 0.0, "states_at_fermi_level_per_eV_per_atom": 0.24, "unenhanced_sommerfeld_coefficient_mJ_per_K2_per_mol_of_atoms": 0.57, "density_g_per_cm3": 3.39, "volume_Å3_per_atom": 22.64, "magnetic_order": "none", "formation_energy_with_spin_orbit_eV_per_atom": -0.703, "band_gap_with_spin_orbit_eV": 0.0, "states_at_fermi_level_with_spin_orbit_per_eV_per_atom": 0.24, "dimensions_of_bonding": 3, "is_polar": false, "nearest_neighbours_Å": {"C–C": 1.28, "Ca–C": 2.42, "Ca–I": 3.24}, "neighbours": {"Ca1": "5 C at 2.48 to 2.71 Å, 3 I (1 at 3.29, 1 at 3.44 and 1 at 3.71 Å) and 3 Ca (1 at 3.47, 1 at 3.68 and 1 at 3.70 Å) [1 more C at 3.60 Å]", "Ca2": "4 C (1 at 2.42, 1 at 2.51 and 2 at 2.66 Å) and 3 I (1 at 3.24, 1 at 3.27 and 1 at 3.42 Å) [1 more C at 3.45 Å]", "C1": "1 C at 1.29 Å and 5 Ca at 2.42 to 2.71 Å", "C2": "1 C at 1.28 Å and 4 Ca at 2.48 to 2.68 Å", "I": "6 Ca at 3.24 to 3.71 Å"}, "lowest_mixture_of_other_formulas": [{"formula": "Ca2C3", "space_group": "C2/m", "share_of_atoms": 0.667, "formation_energy_eV_per_atom": -0.28, "structure_is_from": "our own calculations"}, {"formula": "CaI2", "space_group": "P-3m1", "share_of_atoms": 0.3, "formation_energy_eV_per_atom": -1.866, "structure_is_from": "the Materials Project"}, {"formula": "Ca", "share_of_atoms": 0.033}], "energy_above_that_mixture_meV_per_atom": 37}, "structure": {"cell": {"a": 4.227, "b": 7.338, "c": 7.648, "alpha": 78.25, "beta": 77.11, "gamma": 87.54}, "sites": [["Ca", "2i", 0.0073, 0.3452, 0.3361], ["Ca", "2i", 0.3361, 0.1163, 0.6988], ["C", "2i", 0.1322, 0.9791, 0.4465], ["C", "2i", 0.4069, 0.4343, 0.4978], ["I", "2i", 0.2634, 0.7385, 0.0109]], "relaxed_in": "r²SCAN", "before_relaxation": {"source": "a calculated one from the Open Quantum Materials Database", "space_group": "P-1", "cell": {"a": 4.237, "b": 7.349, "c": 7.683, "alpha": 78.24, "beta": 77.07, "gamma": 87.51}, "sites": [["Ca", "2i", 0.0073, 0.3444, 0.3371], ["Ca", "2i", 0.3362, 0.1157, 0.6978], ["C", "2i", 0.1333, 0.9786, 0.4468], ["C", "2i", 0.4061, 0.4343, 0.4976], ["I", "2i", 0.2609, 0.7384, 0.0105]]}}, "notes_on_the_results": {"notes": ["DFT reaches this structure both by itself and after a learned potential has taken the relaxation's first steps. No distortion of lower symmetry was looked for, except any that an order of spins or orbitals brings, so the crystal may be unstable against one.", "Through its 5 C and 3 I, Ca1 shares faces with 2 Ca, edges with 11 Ca, and corners with 4 Ca. Through its 4 C and 3 I, Ca2 shares faces with 2 Ca, edges with 10 Ca, and corners with 4 Ca.", "The formation energy is relative to fcc Ca, graphite and solid I₂.", "No moments survive from a start with parallel spins.", "Its electrons could fill whole bands, but these overlap the next by at least 0.83 eV."]}, "run_times": {"relaxation_and_ground_state": ["The learned potential PET-MAD, first guess at the structure, which DFT may not use (10 atoms): 12 s on 4 vCPUs (Intel Xeon).", "r²SCAN single point, 2 runs (10 atoms, spin-polarised): 26 s (48 k-points) and 29 s (54 k-points) on 4 vCPUs (Intel Xeon).", "r²SCAN single point, 3 runs (10 atoms): from 7 s (144 k-points, light settings) to 20 s (432 k-points) on 16 vCPUs (Intel Xeon), summing to 39 s.", "r²SCAN relaxation, 2 runs (10 atoms): 8 s (72 k-points, 5 steps) and 24 s (168 k-points, 9 steps) on 16 vCPUs (Intel Xeon).", "r²SCAN single point with band energies (10 atoms, 216 k-points, bands at 525 k-points): 46 s on 16 vCPUs (Intel Xeon).", "r²SCAN single point with density of states (10 atoms, 96 k-points, 768-point k-mesh for the density of states): 16 s on 16 vCPUs (Intel Xeon).", "r²SCAN+SOC single point with density of states (10 atoms, 96 k-points, 768-point k-mesh for the density of states): 57 s on 16 vCPUs (Intel Xeon).", "Together these used 55 vCPU-minutes."]}}